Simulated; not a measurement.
{"formula": "YAg2In", "space_group": "Fm-3m", "property": "phonon-limited electrical resistivity", "method": {"name": "Harmonic phonons and their coupling to the electrons by linear response in r²SCAN, without spin–orbit coupling, and then the Boltzmann equation, whose result our own script scales to the converged plasma energy", "program": "dft", "known_error": "In our tests it gave 0.35 to 1.6 times the measured resistivities of 37 compounds, and typically 0.85 times."}, "notes": ["The mesh of phonons stands for a supercell 12 Å wide. The electrons' smearing of 0.4 eV, with which the phonons were calculated, can hide a weak charge-density wave. For the sums over the Fermi surface, the phonons and their coupling were interpolated onto a much denser mesh.", "The wire is a square one along an edge of the cubic cell, whose walls scatter every electron diffusely. Wires in other directions may differ: in our two tests on cubic metals, they gave up to 7% more in NiAl, and about twice as much in ReO₃.", "In our tests on 20 superconductors, λ in r²SCAN was typically 1.5 times the value inferred from experiment."], "caution": "Some of these results are doubtful; see the notes after them.", "values": {"resistivity_300K_microohm_cm": 21, "resistivity_rise_300K_percent_per_K": 0.34, "resistivity_77K_microohm_cm": 4.6, "resistivity_of_8nm_wire_along_best_of_three_axes_300K_microohm_cm": 37, "current_weighted_mean_free_path_300K_nm": 8.2, "drude_lifetime_300K_fs": 9.8, "electronic_thermal_conductivity_by_wiedemann_franz_300K_W_per_m_K": 35, "plasma_energy_eV": 4.9, "root_mean_square_fermi_speed_1e6_m_per_s": 0.74, "states_of_both_spins_at_fermi_level_per_eV_per_atom": 0.35, "electron_phonon_coupling_lambda": 0.39, "transport_electron_phonon_coupling": 0.43, "phonon_energy_below_which_half_of_the_transport_coupling_lies_meV": 6.9, "phonon_energy_below_which_half_of_the_resistivity_at_77K_lies_meV": 6.1}, "structure": {"cell": {"a": 6.952}, "sites": [["Y", "4a", 0, 0, 0], ["Ag", "8c", 0.25, 0.25, 0.25], ["In", "4b", 0.5, 0.5, 0.5]], "relaxed_in": "r²SCAN", "starting_structure": "a measured one from the Crystallography Open Database"}, "ground_state": {"method": "r²SCAN", "program": "dft", "energy_above_hull_meV_per_atom": 0, "magnetic_order": "none"}, "notes_on_the_results": {"notes": ["In μΩ cm, the resistivity is 1207 times the transport coupling, λ_tr, over the square of the plasma energy in eV, times 0.99 for how fully 300 K excites the phonons, and times 0.97 for the rest: the current favours the states that scatter least, and the bands change within kT of the Fermi level. The rise with temperature and the value at 77 K are by Ziman's formula, which at 77 K lay 10 to 80% above the full Boltzmann equation in our tests.", "The mean free path isn't scaled to the converged plasma energy, and its convergence with the mesh for the Fermi surface wasn't checked. With an eighth of the points on the mesh for the Fermi surface, the resistivity comes out within 1%, and the wire's differs by under 1%. The full mesh's density of states is within 3% of the converged one. The phonons' own mesh wasn't refined. At q = (0.5, 0.5, 0.5) in the reciprocal axes of the cell that is given, where a distortion would double the primitive cell, the phonons are merely interpolated, so an instability there could be missed."]}, "run_times": {"this_property": ["r²SCAN single point (4 atoms, 5×5×5 k-mesh): 5 s on 4 vCPUs (AMD EPYC).", "r²SCAN relaxation, 2 runs (4 atoms): 8 s (432 k-points, 3 steps) and 13 s (14×14×14 k-mesh, 2 steps) on 4 vCPUs (AMD EPYC).", "r²SCAN DFPT electron–phonon coupling with its ground state, Boltzmann resistivity and Eliashberg equations (4 atoms, 432 k-points, 16-point q-mesh, 8,192-point fine k- and q-mesh): 8.1 min on 16 vCPUs (AMD EPYC).", "Together these used 2.2 vCPU-hours."]}}